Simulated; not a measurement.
{"formula": "ZrCo4Zn8", "space_group": "I4/mmm", "property": "orbital make-up of the electronic states", "method": {"name": "r²SCAN, with Löwdin's projections of the states", "program": "our DFT code", "known_error": "In our tests on 61 crystals, our DFT code and VASP agreed within 0.05 eV on a centre and 1 point on a share nine times in ten, but another choice of orbitals often changes a share by 10 to 60% of itself, and typically moves a centre by 0.1 eV, or by 0.3 for an early metal's d and 0.7 for a metal's p."}, "notes": ["Our DFT code projects the states on free atoms' orbitals, made orthogonal by Löwdin's method, and our own script averages over energy, so counts and shares are approximate.", "A shell's centre is the mean energy of the middle 80% of its filled states, over all its element's atoms, and its marks are the means around their 10% and 90% points. Its count includes its share of the bonds, so a formally empty shell has one too.", "In our tests against measurement (in arXiv:1505.05245 and arXiv:2007.11150), r²SCAN put the d states of Zn and Cd 1.6 to 3.2 eV too high.", "Energies are from the Fermi level, and states are counted down to −12 eV, or −17 for Zr 4d and Zn 3d. A shell may have gaps between its marks, so its centre is a mean and needn't be a level. Weight in a distant band can pull a mark far out, and the centre too.", "Densities of states are of both spins, and are converged to about 5%, except beside narrow peaks and in dips. Those at the Fermi level are averaged over about 0.1 eV, so beside a steep edge they take in its tail.", "The rest of the states lies in shells that aren't named, such as most elements' outer s, or in no orbital, as between the atoms. Most metals' empty p shells aren't projected on, so their neighbours' counts and shares take in part of that weight.", "The remaining notes are on the crystal's structure and ground state.", "r²SCAN puts the magnetic metals Cr, Fe and Co too low in energy beside many of their compounds, so one that has been made can seem unstable, most of all where that element is among its competing phases.", "r²SCAN can give a metal moments that are too large, or that the real one lacks, and can choose the wrong order."], "structure": {"cell": {"a": 8.518, "c": 4.843}, "sites": [["Zr", "2a", 0, 0, 0], ["Co", "8f", 0.25, 0.25, 0.25], ["Zn", "8i", 0.3389, 0, 0], ["Zn", "8j", 0.2801, 0.5, 0]], "relaxed_in": "r²SCAN", "starting_structure": "a calculated one from the Alexandria database"}, "values": {"filled_shells": {"Zr 4d": {"electrons_per_atom": 3.6, "centre_eV": -2.17, "lower_mark_eV": -6.1, "upper_mark_eV": -0.3}, "Co 3d": {"electrons_per_atom": 8.0, "centre_eV": -2.3, "lower_mark_eV": -4.2, "upper_mark_eV": -0.8}, "Zn 3d": {"electrons_per_atom": 10.0, "centre_eV": -7.49, "lower_mark_eV": -8.0, "upper_mark_eV": -6.9}}, "states_at_the_fermi_level_per_eV_per_atom": 0.5, "mean_states_per_eV_per_atom_in_ranges_from_the_fermi_level": {"−1.5 to 0 eV": 0.71, "−0.3 to 0 eV": 0.39, "0 to 0.3 eV": 0.52, "0 to 1.5 eV": 0.57}, "shares_at_the_fermi_level_percent": {"Co 3d": 41, "Zr 4d": 23, "Zn 3d": 2, "the rest": 35}, "states_at_the_fermi_level_per_eV_per_atom_of_its_element": {"Zr 4d": 1.49, "Co 3d": 0.65, "Zn 3d": 0.013}}, "ground_state": {"method": "r²SCAN", "program": "our DFT code", "energy_above_hull_meV_per_atom": 31, "magnetic_order": "ferromagnetic"}, "notes_on_the_results": {"notes": ["Within 1.5 eV of the Fermi level the density of states, per eV and atom and averaged over about 0.1 eV, is highest (0.97) at −0.75 eV. Within 1.5 eV of the Fermi level it is lowest (0.35) at −0.30 eV."]}, "run_times": {"this_property": ["Our DFT code, r²SCAN single point with density of states (13 atoms, 9×9×9 k-mesh, 16×16×16 k-mesh for the density of states, spin-polarised): 99 s on 16 vCPUs (Intel Xeon)."]}}